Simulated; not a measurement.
{"defect": "interstitial O", "place": "1.3 Å from the electrode's outer plane at interface 1", "stack": "amorphous HfO₂ between W(110) electrodes with 6.2 more O per nm²", "series": ["Interstitial O, in a stack of amorphous HfO₂ between W(110) electrodes with 6.2 more O per nm², by its depth", "Interstitial O at the interface, for amorphous HfO₂ between electrodes, by the electrode", "Interstitials at interface 1, in a stack of amorphous HfO₂ between W(110) electrodes with 6.2 more O per nm², by the element"], "model": "The clean cell has 250 atoms and an area of 114 Å², with sides of 10.4 and 11.0 Å. It repeats the electrode and the oxide with no vacuum, so it's a shorted capacitor with two interfaces, whose outer planes of metal are 19.9 Å apart. The electrode is 5 atomic planes of bcc W(110). It has r²SCAN's lattice. The oxide has 7 O atoms beyond its formula for each interface. So thin a glass lies partly in layers along the electrodes. The learned potential PET-MAD melted the oxide and cooled it over 19 ps to its bulk's density, with springs that kept the electrode whole and the layers from mixing. r²SCAN took the lowest of 3 such stacks, tried 28 local disturbances on it (none of the last round lowered it by over 0.06 eV), and relaxed its atoms and period. It is one model, and a real interface has many structures. A barrier comes from a straight line through the oxide's inner potentials, extended towards the metal, though in a glass they can bend. ", "method": "Plane-wave PAW DFT, with waves that fade out about a cutoff of 510 eV and end at 561, a shifted 2×2×1 k-mesh and 0.2 eV of Gaussian smearing, extrapolated to none. The meta-GGA r²SCAN relaxed all the atoms. The screened hybrid HSE06, the meta-GGA LAK and the GGA PBEsol are single points on its structures. Each functional's last run had a search for lower electronic states, and a free spin unless a note says otherwise. A hybrid gives the oxide the widest gap of these, and is the least suited to the metal. The learned potential PET-MAD tried it in 14 voids of this region, and relaxed 29 more starts around the best. r²SCAN relaxed 4 of the resulting forms. Before r²SCAN's lowest form was chosen, another learned potential relaxed 64 distortions of the best so far, which gave no new form to try. The lattice is the clean stack's. Every formation energy includes r²SCAN's step to a 4×4×1 mesh, which is +0.03 eV. The oxide's band edges are its bulk's in the same functional, lined up by the potential at its inner atoms. A glass's lie in the tails of its bands. The cell is neutral, so any charge on the defect comes from the electrodes, whose Fermi level sets it. Every value is for this cell's 8.8 × 10¹³ defects per cm², with no correction to a lone defect. Inside the oxide that density favours smaller charges, lowers a positive defect's levels and raises a negative one's. No value has vibrations or temperature.", "known_errors": "Against 10 measured barriers for electrons, in stacks with stoichiometric interfaces, HSE06 was 1.34 eV off on average (42% of their size), mostly too low. That failed our check, as it did no better between like cases than predicting no change. Against 8 measured barriers for electrons, in stacks with oxidised interfaces, HSE06 was 0.80 eV off on average (25% of their size), mostly too low. That failed our check, as it did no better between like cases than predicting no change. A defect's shift of the barrier had the measured sign in 9 of 9 cases in HSE06, as a median over sites, though 7 of those medians were under 0.1 eV. No formation energy or size of a shift was checked. Where this model's barriers differ from a real gate's, a defect inside the oxide can take another charge there, and its energy differs by about its charge times that. In r²SCAN, doubling the cell's area (at one k-point) lowered the formation energies of charged defects inside the oxide by 0.07 to 0.21 eV in HfO₂ (four cases, averaging 3.5% of their mean size) and by 0.4 to 0.5 eV in SiO₂ (three, 23%). It moved two in amorphous Al₂O₃ by −0.1 and +0.7 eV, the second of which had rebuilt the small cell's glass, and two at an interface by up to 0.06 eV. A harder search, from other random starts, agreed within 0.02 eV in 22 of 23 sampled cases, and lowered one O vacancy in a glass by 1.4 eV (23%). Both used only PET-MAD. Further starts from another learned potential lowered 5 of 50 cases by over 0.1 eV, by a median of 0.4 eV (19%) and up to 4.8, and the method says whether this case had those. No search annealed, so a lower form can still be missed, above all in a glass.", "notes": ["In r²SCAN the bonding also changed over 5 Å from the defect (O125–Hf146), which is particular to this model, and the bands' shifts include that dipole."], "conventions": "A formation energy exchanges atoms with O₂ molecules. Edges and peaks count from the Fermi level, and the near atoms' places from the defect, with z rising through the oxide from interface 1 to 2. The barrier runs from the Fermi level to the oxide's conduction edge. The bands' shift fades towards a far electrode because the two are shorted. The barrier's shift follows that of the bands back to the nearer interface, and a positive one raises the electrode's effective work function. A peak is one in the density of Kohn–Sham states on the oxide's atoms near the defect, between −5 and +2.8 eV, and isn't a charge transition level. An orbital of both spins that lay wholly on those atoms would count as two states.", "formation_energy_eV": {"HSE06": -3.74, "LAK": -3.88, "r²SCAN": -4.01, "PBEsol": -3.99}, "shift_of_that_barrier_eV": {"HSE06": -0.05, "LAK": -0.03, "r²SCAN": -0.04, "PBEsol": -0.04}, "agreement_of_the_functionals": {"formation_energy": "the same sign in all, with a spread of 0.27 eV, or 7% of its mean size", "shift_of_the_barrier": "the same sign in all, with a spread of 0.02 eV"}, "relaxed_structure": {"r²SCAN": {"bonds_angstrom": {"O251": {"W68": 2.03, "W72": 2.07, "W75": 2.08}}, "new_bonds_between_host_atoms_angstrom": {"W74–O110": 2.35, "O125–Hf146": 2.68}, "broken_bonds_angstrom": {"W78–O241": 2.79, "W79–O134": 2.82}, "largest_move_of_a_host_atom_angstrom": {"within 5 Å": 0.43, "beyond": 0.37}, "near_atoms_angstrom": {"O251": [0.0, 0.0, 0.0], "W68": [-1.04, 1.18, -1.28], "W72": [-0.66, -1.54, -1.21], "W75": [1.6, 0.47, -1.24], "O110": [2.48, -0.77, 0.15], "O121": [-2.44, 1.13, 0.33], "O117": [-0.4, 2.75, 0.0], "O172": [-0.38, 1.65, 2.36], "O175": [2.17, 2.02, 0.07], "O237": [-2.49, -1.75, 0.03], "O134": [-0.17, -3.02, 0.46], "W79": [1.95, -2.26, -1.24], "O240": [-0.64, -1.58, 3.04], "W55": [0.42, -0.48, -3.5], "Hf219": [0.35, 0.19, 3.55], "O112": [2.09, 1.18, 2.67], "Hf101": [1.18, 2.99, 1.71]}}}, "electrons": {"HSE06": {"oxide_edges_nearest_the_defect_in_the_clean_stack_eV": {"valence": -4.11}, "those_edges_as_the_layer_of_defects_shifts_them_eV": {"valence": -4.13, "conduction": 1.43}, "peaks_that_it_adds_in_that_gap": "none found", "bader_electrons_gained_by_the_electrode": -1.02, "bader_charges": {"O251": -1.17, "W68": 0.88, "W72": 0.79, "W75": 0.93}, "their_changes_from_the_clean_stack": {"W68": 0.32, "W72": 0.3, "W75": 0.28}, "spin_on_the_near_atoms_muB": 0.0, "shift_of_the_oxide's_bands_eV_by_distance_from_that_interface": {"4 Å": -0.02, "7 Å": -0.03, "10 Å": -0.02, "13 Å": -0.01, "16 Å": -0.01}}, "LAK": {"oxide_edges_nearest_the_defect_in_the_clean_stack_eV": {"valence": -3.47}, "those_edges_as_the_layer_of_defects_shifts_them_eV": {"valence": -3.48, "conduction": 1.1}, "peaks_that_it_adds_in_that_gap": "none found", "bader_electrons_gained_by_the_electrode": -1.04, "bader_charges": {"O251": -1.19, "W68": 0.88, "W72": 0.79, "W75": 0.93}, "their_changes_from_the_clean_stack": {"W68": 0.32, "W72": 0.3, "W75": 0.27}, "spin_on_the_near_atoms_muB": 0.0, "shift_of_the_oxide's_bands_eV_by_distance_from_that_interface": {"4 Å": -0.01, "7 Å": -0.02, "10 Å": -0.01, "13 Å": -0.01, "16 Å": -0.01}}, "r²SCAN": {"oxide_edges_nearest_the_defect_in_the_clean_stack_eV": {"valence": -3.37}, "those_edges_as_the_layer_of_defects_shifts_them_eV": {"valence": -3.37, "conduction": 1.07}, "peaks_that_it_adds_in_that_gap": "none found", "bader_electrons_gained_by_the_electrode": -1.0, "bader_charges": {"O251": -1.14, "W68": 0.87, "W72": 0.77, "W75": 0.92}, "their_changes_from_the_clean_stack": {"W68": 0.32, "W72": 0.3, "W75": 0.27}, "spin_on_the_near_atoms_muB": 0.0, "shift_of_the_oxide's_bands_eV_by_distance_from_that_interface": {"4 Å": -0.01, "7 Å": -0.02, "10 Å": -0.01, "13 Å": -0.01, "16 Å": -0.01}}, "PBEsol": {"oxide_edges_nearest_the_defect_in_the_clean_stack_eV": {"valence": -3.04}, "those_edges_as_the_layer_of_defects_shifts_them_eV": {"valence": -3.05, "conduction": 0.84}, "peaks_that_it_adds_in_that_gap": "none found", "bader_electrons_gained_by_the_electrode": -0.94, "bader_charges": {"O251": -1.09, "W72": 0.75, "W75": 0.89}, "their_changes_from_the_clean_stack": {"W68": 0.31, "W72": 0.29, "W75": 0.27}, "spin_on_the_near_atoms_muB": 0.0, "shift_of_the_oxide's_bands_eV_by_distance_from_that_interface": {"4 Å": -0.01, "7 Å": -0.03, "10 Å": -0.02, "13 Å": -0.01, "16 Å": -0.01}}}, "run_times": ["survey of an interstitial's places with the learned potential PET-MAD (251 atoms): 229 s on 16 vCPUs (AMD EPYC).", "search of the defect's forms with the learned potential PET-MAD (251 atoms): 403 s on 16 vCPUs (AMD EPYC).", "relaxation with r²SCAN, 6 runs (250 to 251 atoms): 175 to 942 s each on 16 vCPUs (AMD EPYC, Intel Xeon).", "single point with r²SCAN, 4 runs (250 to 251 atoms): 482 to 1,121 s each on 32 vCPUs (AMD EPYC, Intel Xeon).", "relaxations with a learned potential, and not DFT (251 atoms): 14 s on one shared H100.", "single point with HSE06 (250 atoms): 222 s on one H100.", "single point with HSE06 (251 atoms): 233 s on one H200.", "single point with LAK, 2 runs (250 to 251 atoms): 974 to 1,407 s each on 32 vCPUs (AMD EPYC).", "single point with PBEsol, 2 runs (250 to 251 atoms): 487 to 656 s each on 32 vCPUs (AMD EPYC)."]}